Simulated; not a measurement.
{"formula": "ZrPd6Au2", "space_group": "P4_2/mnm", "property": "plasma frequency and Fermi velocity", "method": {"name": "r²SCAN", "program": "The DFT code and BoltzTraP2 26.3.1", "known_error": "In our tests on 28 metals, its plasma frequencies missed the measured ones by 13% in the median and were mostly too high, most of all in the magnets Fe and FeSn, at 1.7 and 2.6 times the measured."}, "notes": ["BoltzTraP2 interpolated the bands from 1248 irreducible k-points. The sums over the Fermi surface are at 300 K, without spin–orbit coupling. The plasma frequency is Drude's, unscreened. All electrons are taken to have one mean free path λ, which isn't calculated. Correlations that make electrons heavier are left out."], "values": {"plasma_frequency_eV": 4.39, "rms_fermi_velocity_1e5_m_per_s": 5.73, "resistivity_times_mean_free_path_1e-16_ohm_m2": 15.7, "lowest_plasma_frequency_eV": 3.43, "highest_plasma_frequency_eV": 4.8, "resistivity_times_mean_free_path_along_best_axis_1e-16_ohm_m2": 13.7, "resistivity_times_mean_free_path_along_worst_axis_1e-16_ohm_m2": 22.5}, "structure": {"cell": {"a": 8.378, "c": 4.095}, "sites": [["Zr", "2a", 0, 0, 0], ["Pd", "4f", 0.3395, 0.3395, 0], ["Pd", "8i", 0.0046, 0.3311, 0], ["Au", "4g", 0.3267, 0.6733, 0]], "relaxed_in": "r²SCAN", "starting_structure": "a calculated one from the Alexandria database"}, "ground_state": {"method": "r²SCAN", "program": "dft", "energy_above_hull_meV_per_atom": 0, "magnetic_order": "none"}, "notes_on_the_results": {"notes": ["The plasma frequency is 4.80 eV in the ab plane and 3.43 along c, with a root mean square of 4.39. On their own k-mesh, these sums have 0.36 states per eV and atom at the Fermi level.", "The resistivity times λ is 13.7 × 10⁻¹⁶ Ω m² in the ab plane and 22.5 along c, with a harmonic mean of 15.7."]}, "run_times": {"this_property": ["r²SCAN single point with band energies, 11 runs (18 atoms, 160 k-points): from 13 s (bands at 40 k-points) to 83 s (bands at 320 k-points) on 16 vCPUs, summing to 8.4 min.", "BoltzTraP2, band interpolation and Boltzmann transport, 5 runs (18 atoms, 10 bands): from 6 s (40 irreducible k-points) to 16 s (1,248 irreducible k-points) on 4 vCPUs (Intel Xeon), summing to 44 s.", "Together these used 2.3 vCPU-hours."]}}